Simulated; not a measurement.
{"formula": "Ti2VO5", "space_group": "C2/c", "property": "dielectric response", "method": {"name": "r²SCAN+U (U = 1.4 eV on Ti and 1 eV on V) finite displacements for the vibrations and the Born charges, by forces and Berry phases, and PBEsol+U (U = 2.4 eV on V) perturbation theory for the electronic permittivity, at 0 K, in its magnetic order and averaged over that order's domains", "program": "dft", "known_error": "In our tests on magnetic insulators, nearly all with a U, PBEsol's electronic permittivity on its own structures was typically 17% above the measured one (17 crystals, whose mean errors ran from 5 to 40%), and in CrN, where it stood in as it does here, both permittivities were about 35% above those of one measured film."}, "notes": ["The indices and the reflectance, at normal incidence, hold well below the gap and above the vibrations, and the polarisability is by Clausius and Mossotti's relation. A single permittivity is a mean over directions, and the single index and the reflectance follow from the mean electronic permittivity. The principal indices are listed lowest first, and the birefringence is their spread.", "Tensors have x along a and y in the plane of a and b, and a Born tensor is that of the atom at its site's listed position, with a row for each direction of the field. An element's sites are numbered in the structure's order.", "The listed frequencies are harmonic, at Γ and transverse, with each degenerate set given once. Stability away from Γ wasn't calculated.", "The remaining notes are on the crystal's structure and ground state.", "In our tests on oxides, the gap in r²SCAN with a U missed measured ones by 0.5 eV on average, and was about as often too wide as too narrow.", "r²SCAN+U can choose the wrong magnetic order, or give one to a crystal that really has none."], "caution": "Some of these results are doubtful; see the notes after them.", "structure": {"cell": {"a": 10.082, "b": 5.119, "c": 7.095, "beta": 110.76}, "sites": [["Ti", "8f", 0.1321, 0.4853, 0.2159], ["V", "4a", 0, 0, 0], ["O", "4e", 0, 0.2132, 0.25], ["O", "8f", 0.0845, 0.3533, 0.9427], ["O", "8f", 0.1953, 0.1714, 0.6639]], "relaxed_in": "r²SCAN+U (U = 1.4 eV on Ti and 1 eV on V)", "starting_structure": "a calculated one from the Open Quantum Materials Database"}, "values": {"static_permittivity": 34.6, "electronic_permittivity": 11.9, "ionic_permittivity": 22.8, "refractive_index": 3.44, "principal_refractive_indices": [3.095, 3.316, 3.873], "birefringence": 0.778, "reflectance_below_the_gap": 0.302, "electronic_polarisability_Å3_per_formula_unit": 16.0, "static_permittivity_tensor": [[38.0, 0, 4.0], [0, 32.0, 0], [4.0, 0, 33.8]], "electronic_permittivity_tensor": [[10.5, 0, 0.7], [0, 15.0, 0], [0.7, 0, 10.0]], "born_charges_e": [{"site": "Ti", "mean": 6.19, "tensor": [[6.27, 0.78, 0.19], [-0.41, 6.62, -0.27], [0.3, 0.87, 5.68]]}, {"site": "V", "mean": 0.57, "tensor": [[1.11, -0.61, -0.62], [-1.0, -0.22, -1.25], [-0.21, -0.34, 0.82]]}, {"site": "O1", "mean": -2.26, "tensor": [[-2.32, 0, 0.38], [0, -2.44, 0], [1.16, 0, -2.01]]}, {"site": "O2", "mean": -2.52, "tensor": [[-2.09, -0.21, 0.88], [-0.72, -2.02, 1.81], [0.56, 0.05, -3.45]]}, {"site": "O3", "mean": -2.82, "tensor": [[-3.56, 2.04, -0.95], [1.17, -3.27, -0.02], [-1.33, 0.49, -1.63]]}], "infrared_active_frequencies_cm-1": [165, 181, 198, 205, 241, 256, 275, 281, 301, 304, 345, 352, 362, 414, 425, 439, 444, 454, 500, 528, 569, 606, 659, 668], "permittivity_that_each_adds": [5.33, 0.01, 3.68, 0.12, 0.43, 1.22, 1.28, 0.12, 1.59, 0.02, 0.38, 0.09, 0.24, 1.87, 1.1, 0.03, 2.07, 1.59, 0.44, 0.02, 0.0, 0.29, 0.0, 0.82], "other_optical_frequencies_cm-1": [154, 178, 179, 216, 281, 285, 304, 315, 373, 405, 415, 446, 465, 468, 505, 521, 539, 556, 578, 620, 722], "highest_polar_longitudinal_frequency_cm-1": 773}, "ground_state": {"method": "r²SCAN+U", "program": "dft", "energy_above_hull_meV_per_atom": 11, "magnetic_order": "antiferromagnetic"}, "notes_on_the_results": {"notes": ["Perturbation theory here doesn't take r²SCAN with spin, so the electronic permittivity is PBEsol+U's, on the same structure. HSE06 gave no electronic permittivity. The response to a field didn't converge with the k-points of our usual mesh, and no finer one was run. So PBEsol stood in for HSE06, with a U of 2.4 eV on V. In our tests PBEsol+U's value was 8 to 34% above HSE06's in seven magnets, and 81% in one with a narrow gap, so it doesn't compare well with another crystal's in HSE06.", "Of the 22.8 that the ions add to the mean permittivity, 5.33 comes from the vibration at 165 cm⁻¹ (kinetic energy 57% Ti, 29% V and 14% O), 3.68 from that at 198 cm⁻¹ (53% Ti and 43% V) and 2.07 from that at 444 cm⁻¹ (79% O and 15% V). The polar vibrations' mean frequency, weighted by what each adds and taken over inverse squares, is 238 cm⁻¹.", "The lowest optical vibration's kinetic energy is 88% Ti and 12% O, and the highest one's 93% O.", "With so narrow a gap the electronic permittivity can be far off.", "The structure's symmetry forbids piezoelectricity.", "For comparison, the crystal was relaxed again and calculated wholly in PBEsol, with a U of 2.4 eV on V. Its volume there is 1.6% smaller. That gives a mean electronic permittivity of 12.40 and a static one of 37.1, with the lowest vibration at 147 cm⁻¹. That relaxation, and any run in PBEsol with phonons or Berry phases, count in this record's times, but not in its values."]}, "run_times": {"this_property": ["r²SCAN+U finite-difference Γ-point phonons with their ground state (32 atoms, 120 k-points, spin-polarised): 2.2 h on 16 vCPUs (AMD EPYC).", "r²SCAN+U single point with Berry-phase polarisation, 49 runs (32 atoms, 168 k-points, spin-polarised): 5.8 to 13 min each on 16 vCPUs, summing to 6.3 h.", "HSE06 single point (32 atoms, 24 k-points, spin-polarised): 10 min on 16 vCPUs (Intel Xeon).", "HSE06 DFPT permittivity and Born charges with their ground state (32 atoms, 24 k-points, spin-polarised): 44 min on 32 vCPUs (AMD EPYC).", "PBEsol+U single point, 5 runs (32 atoms, spin-polarised): from 20 s (36 k-points) to 93 s (144 k-points) on 16 vCPUs, summing to 4.3 min.", "PBEsol+U search for the lowest filling of the orbitals (32 atoms, 8 k-points, spin-polarised, light settings): 10 s on 4 vCPUs (AMD EPYC).", "PBEsol+U single point with band energies, 6 runs (32 atoms, 120 k-points, spin-polarised): from 36 s (bands at 30 k-points) to 6.2 min (bands at 226 k-points) on 16 vCPUs, summing to 16 min.", "PBEsol+U DFPT permittivity and Born charges with their ground state (32 atoms, 120 k-points, spin-polarised): 24 min on 32 vCPUs (AMD EPYC).", "PBEsol+U relaxation (32 atoms, 60 k-points, spin-polarised, 8 steps): 4.7 min on 16 vCPUs (AMD EPYC).", "PBEsol+U DFPT Γ-point phonons, permittivity and Born charges with their ground state (32 atoms, 120 k-points, spin-polarised): 2.6 h on 32 vCPUs (AMD EPYC).", "Together these used 266 vCPU-hours."]}}